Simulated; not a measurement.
{"reaction": "SbH2(NEtMe) → SbH3 + MeN=CHMe", "what": "β-Hydride elimination from NEtMe in (ethylmethylamido)dihydridoantimony, in the gas", "ligands": {"NEtMe": "ethylmethylamido"}, "about": "Each species is calculated as one uncharged molecule in vacuum, in its lowest form found, whatever its form in a real solid, liquid or vapour. Molecules are chosen to fill series, and some have never been made.", "series": ["β-Hydride elimination from NEtMe in MH2(NEtMe), in the gas", "β-Hydride elimination from X in SbH2X, in the gas"], "method": {"program": "The DFT code, in Gaussian basis sets, with all electrons and scalar relativity (X2C).", "structures": "Shapes, conformers and spins were searched with the learned potential OrbMol-v2. The lowest few of each spin were then relaxed in PBE0-D3(BJ), which also gave the harmonic vibrations. That used x2c-TZVPPall on C and H, and the energies' basis on other atoms.", "energies": "Single points on those structures, each with a search for lower electronic states, in x2c-TZVPPall (quadruple zeta from K on) with added diffuse functions, and with no counterpoise correction. Open shells are unrestricted, and so is a singlet where that lowers it. Each species has the spin that is lowest in ωB97M-V, which is the main method. ωB97M(2) is a double hybrid.", "CCSD(T)": "On restricted Hartree–Fock orbitals, in x2c-TZVPPall, plus MP2's change on going to x2c-QZVPPall with added diffuse functions. Hf to Hg instead have cc-pwCVTZ-PP and cc-pwCVQZ-PP, with core potentials. The valence is correlated, with any shells just under it, and the rest is frozen. It isn't extrapolated to a complete basis.", "thermal_terms": "An ideal gas at 1 bar, of rigid rotors with PBE0-D3(BJ)'s unscaled harmonic vibrations. The entropy of modes under about 100 cm⁻¹ is damped by Grimme's formula. Only one conformer counts, so entropies and free energies of floppy molecules are rough. All the methods share these terms, and the spin–orbit shift.", "charges_and_bond_orders": "Intrinsic charges and spin populations come from the DFT code's own form of intrinsic atomic orbitals, and bond orders are Wiberg–Mayer indices in similar orbitals.", "spin_orbit_coupling": "Its shift is that of self-consistent two-component PBE0, in a triple-zeta basis with spin–orbit core potentials on heavy atoms. A light degenerate radical has its first-order lowering instead, and a free F, Cl or Br atom has its hydride's shift plus that lowering (an atom's from the DFT code's built-in PBE atom)."}, "check_against_measurements": "This kind of step is unchecked, as the check had no such case. On 16 measured enthalpies of reductive elimination (of H2, CH4, SiH4 or a halogen, mostly from groups 13 and 14), ωB97M-V is off by a mean of 11 kJ/mol (3.7%), and passes the marks that were set beforehand.", "check_of_the_search": "Of 139 random reactions that were searched again, with 2.5 times the effort and other random starts, 0 of 263 species and 2 of 32 saddles came out over 4 kJ/mol lower. The largest fall in a barrier was 41 kJ/mol (13%). The reaction enthalpies moved by a mean of 0.1 kJ/mol (0.04%). That leaves out 1 whose repeat hadn't ended.", "products_less_reactants": {"enthalpy_at_298_K_kJ_per_mol": {"ωB97M-V": 51.0, "PBE0-D3(BJ)": 57.6, "r²SCAN-D4": 49.9, "ωB97M(2)": 54.4, "CCSD(T)": 52.1}, "agreement": "The 5 values agree on its sign. They span 8 kJ/mol, or 15% of ωB97M-V's.", "its_parts_kJ_per_mol": {"ωB97M-V electronic energy": 69.3, "spin–orbit shift": -0.1, "PBE0-D3(BJ) zero-point energy": -21.9, "heating to 298 K": 3.6}, "PBE0-D3(BJ)_entropy_at_298_K_J_per_mol_K": 154, "ωB97M-V_Gibbs_energy_at_1_bar_kJ_per_mol": {"298 K": 5, "500 K": -27, "700 K": -58}, "D3(BJ)_dispersion's_part_of_PBE0's_value_kJ_per_mol": 14.4}, "barrier": {"path": "One step, in the reactant's spin, in which a hydrogen moves from the ligand's β carbon to the centre, through a four-membered ring. No other mechanism was searched, and one may be faster.", "search": "It's the lowest found in 16 tries with the learned potential OrbMol-v2, refined in PBE0-D3(BJ). Only the potential's own saddle, which lies close by, was followed downhill to both sides.", "check_against_measurements": "This reaction counts as unchecked, as the check had too few cases like it. A check on 9 measured activation energies (of β-hydride elimination from alkyls of B, Al and Ga, and of the decay of SiH4, Si2H6 and GeH4) missed its marks, as only 5 gave a saddle in PBE0. With ωB97M-V added for such saddles, 9 of the same cases give one, and ωB97M-V is off by a mean of 10 kJ/mol (6.3%), and most on Si2H6, whose saddle lies under its products. Its changes between like molecules are 83% off, and too few are clear for a verdict.", "from_the_separate_reactants_to_the_saddle_without_tunnelling": {"enthalpy_at_298_K_kJ_per_mol": {"ωB97M-V": 261.0, "PBE0-D3(BJ)": 250.3, "r²SCAN-D4": 238.8, "ωB97M(2)": 266.2, "CCSD(T)": 263.3}, "agreement": "The 5 values agree on its sign. They span 27 kJ/mol, or 10% of ωB97M-V's.", "its_parts_kJ_per_mol": {"ωB97M-V electronic energy": 281.6, "spin–orbit shift": 0.1, "PBE0-D3(BJ) zero-point energy": -20.8, "heating to 298 K": 0.1}, "PBE0-D3(BJ)_entropy_at_298_K_J_per_mol_K": 0, "ωB97M-V_Gibbs_energy_at_1_bar_kJ_per_mol": {"298 K": 261, "500 K": 260, "700 K": 260}, "D3(BJ)_dispersion's_part_of_PBE0's_value_kJ_per_mol": -0.5}, "saddle_in_PBE0-D3(BJ)": {"imaginary_wavenumber_cm⁻¹": 815, "breaking": [{"bond": "C–H", "length_Å": 2.034, "order": 0.19}, {"bond": "Sb–N", "length_Å": 2.176, "order": 0.55}], "forming": [{"bond": "Sb–H", "length_Å": 2.108, "order": 0.42}], "moving_hydrogen's_intrinsic_charge_e": -0.36, "centre's_intrinsic_charge_e": 0.58, "atoms_Å": "Sb 0.000 0.000 0.000; H -0.777 1.224 -1.068; H -0.175 1.079 1.314; C 4.149 0.632 -0.258; C 2.750 0.215 -0.503; N 1.762 1.018 -0.771; C 1.874 2.445 -0.605; H 4.670 0.723 -1.218; H 4.660 -0.134 0.324; H 4.217 1.587 0.260; H 2.594 -0.837 -0.699; H 1.726 -0.546 1.081; H 2.676 2.864 -1.218; H 2.058 2.702 0.447; H 0.935 2.900 -0.911"}}, "rates": {"method": "Transition-state theory for this one path, with no tunnelling or recrossing. It's capped where the step or its reverse would outrun the collisions of hard spheres 5 Å across. It's the forward rate alone, in the high-pressure limit, so a small molecule at a reactor's pressure can be far slower, and a surface far faster. The rates aren't checked against measurements, and an error of 10 kJ/mol changes one 8-fold at 300 °C. The methods share their entropies, whose error can be tenfold too, and isn't in the spread.", "200 °C": {"log10_of_the_rate_per_s": {"ωB97M-V": -15.8, "PBE0-D3(BJ)": -14.6, "r²SCAN-D4": -13.3, "ωB97M(2)": -16.4, "CCSD(T)": -16.0}, "spread_across_methods_in_powers_of_ten": 3.0, "in_ωB97M-V": {"set_by": "the saddle", "ΔH_kJ_per_mol": 262, "log10_of_the_prefactor_of_exp(−ΔH/RT)_per_s": 13.1}}, "300 °C": {"log10_of_the_rate_per_s": {"ωB97M-V": -10.6, "PBE0-D3(BJ)": -9.7, "r²SCAN-D4": -8.6, "ωB97M(2)": -11.1, "CCSD(T)": -10.8}, "spread_across_methods_in_powers_of_ten": 2.5, "in_ωB97M-V": {"set_by": "the saddle", "ΔH_kJ_per_mol": 262, "log10_of_the_prefactor_of_exp(−ΔH/RT)_per_s": 13.2}}, "400 °C": {"log10_of_the_rate_per_s": {"ωB97M-V": -7.0, "PBE0-D3(BJ)": -6.2, "r²SCAN-D4": -5.3, "ωB97M(2)": -7.4, "CCSD(T)": -7.2}, "spread_across_methods_in_powers_of_ten": 2.1, "in_ωB97M-V": {"set_by": "the saddle", "ΔH_kJ_per_mol": 262, "log10_of_the_prefactor_of_exp(−ΔH/RT)_per_s": 13.3}}}, "species": [{"species": "SbH2(NEtMe)", "name": "(ethylmethylamido)dihydridoantimony", "formula": "C3H10NSb", "spin": "singlet", "starts_relaxed": {"by the learned potential": 32, "by DFT, until clearly higher": 3}, "in_PBE0-D3(BJ)": {"bonds_to_the_centre": [{"ligand": "H", "count": 1, "distances_Å": {"Sb–H": 1.713}, "bond_order": 0.96, "relaxed_force_constant_N_per_m": 222, "ligand's_intrinsic_charge_e": -0.11}, {"ligand": "H", "count": 1, "distances_Å": {"Sb–H": 1.729}, "bond_order": 0.93, "relaxed_force_constant_N_per_m": 204, "ligand's_intrinsic_charge_e": -0.14}, {"ligand": "NEtMe", "count": 1, "distances_Å": {"Sb–N": 2.03}, "bond_order": 0.88, "relaxed_force_constant_N_per_m": 253, "ligand's_intrinsic_charge_e": -0.32}], "angles_degrees": {"H–Sb–H": [90], "H–Sb–N": [93, 98]}, "centre's_charge_e": {"intrinsic": 0.57, "Bader": 1.2}, "dipole_moment_D": 0.68, "highest_filled_level_eV": -6.23, "orbital_gap_eV": 5.62, "zero_point_energy_kJ_per_mol": 324.9, "entropy_at_298_K_J_per_mol_K": 373, "strongest_harmonic_infrared_bands_[cm⁻¹,km/mol]": [[1872, 208], [1945, 181], [2971, 71], [3038, 59], [3110, 58]], "atoms_Å": "Sb 0.000 0.000 0.000; H -1.199 0.919 -0.807; H 0.442 1.395 0.921; C 3.576 -0.175 -0.434; C 2.520 -0.616 -1.437; N 1.331 0.212 -1.517; C 1.568 1.545 -2.022; H 3.942 0.831 -0.650; H 4.433 -0.851 -0.453; H 3.175 -0.174 0.584; H 2.967 -0.651 -2.439; H 2.207 -1.639 -1.206; H 2.155 1.487 -2.946; H 2.105 2.205 -1.325; H 0.618 2.025 -2.260"}}, {"species": "SbH3", "name": "antimony trihydride", "formula": "H3Sb", "spin": "singlet", "starts_relaxed": {"by the learned potential": 16, "by DFT, until clearly higher": 3}, "in_PBE0-D3(BJ)": {"bonds_to_the_centre": [{"ligand": "H", "count": 3, "distances_Å": {"Sb–H": 1.708}, "bond_order": 0.99, "relaxed_force_constant_N_per_m": 228, "ligand's_intrinsic_charge_e": -0.09}], "angles_degrees": {"H–Sb–H": [92]}, "centre's_charge_e": {"intrinsic": 0.26, "Bader": 0.97}, "dipole_moment_D": 0.26, "highest_filled_level_eV": -7.52, "orbital_gap_eV": 7.17, "zero_point_energy_kJ_per_mol": 50.2, "entropy_at_298_K_J_per_mol_K": 233, "strongest_harmonic_infrared_bands_[cm⁻¹,km/mol]": [[799, 57], [842, 38], [1971, 459]], "atoms_Å": "Sb 0.000 0.000 0.000; H 1.153 -0.791 -0.980; H -1.027 0.261 -1.340; H -0.774 -1.479 0.363"}}, {"species": "MeN=CHMe", "name": "N-methylethanimine", "formula": "C3H7N", "smiles": "CC=NC", "spin": "singlet"}], "run_times": ["search over shapes, conformers and spins, with the learned potential OrbMol-v2, 3 runs (4 to 15 atoms): 21 to 72 s each on 4 vCPUs (AMD EPYC).", "PBE0-D3(BJ) relaxations and vibrations, in the DFT code (15 atoms): 173 s on 8 vCPUs (AMD EPYC).", "single points in four functionals, with PBE0's charges and bond orders, in the DFT code, 2 runs (15 atoms): 92 to 95 s each on 8 vCPUs (AMD EPYC).", "PBE0-D3(BJ) relaxations and vibrations, in the DFT code, 2 runs (4 to 11 atoms): 15 to 51 s each on 4 vCPUs (AMD EPYC).", "single points in four functionals, with PBE0's charges and bond orders, in the DFT code, 2 runs (4 to 11 atoms): 22 to 34 s each on 4 vCPUs (AMD EPYC).", "PBE0 single points without and with spin–orbit coupling, in the DFT code, 4 runs (4 to 15 atoms): 4 to 17 s each on 4 vCPUs (AMD EPYC).", "CCSD(T) in a triple-zeta basis, and MP2 in a quadruple-zeta one, in the DFT code, 2 runs (15 atoms): 82 to 97 s each on 16 vCPUs (AMD EPYC).", "CCSD(T) in a triple-zeta basis, and MP2 in a quadruple-zeta one, in the DFT code (4 atoms): 7 s on 4 vCPUs (AMD EPYC).", "CCSD(T) in a triple-zeta basis, and MP2 in a quadruple-zeta one, in the DFT code (11 atoms): 12 s on 8 vCPUs (AMD EPYC).", "search for the saddle point, with the learned potential OrbMol-v2 (15 atoms): 308 s on 4 vCPUs (AMD EPYC).", "PBE0-D3(BJ) saddle search and vibrations, in the DFT code (15 atoms): 104 s on 8 vCPUs (AMD EPYC)."]}